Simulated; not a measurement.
{"formula": "Ti3In", "space_group": "Pm-3m", "property": "electric field gradients and quadrupole couplings", "method": {"name": "r²SCAN", "program": "dft", "known_error": "In our tests on 74 crystals, none a known magnet or with a U, 83 quadrupole couplings lay typically 10% from the measured ones, but small ones can be far off, and in four salts with nearly degenerate d orbitals Fe's Mössbauer splittings were mostly 1.6 to 3 times too large."}, "notes": ["The gradients are for atoms at rest. Vzz is the tensor's principal value of largest size. A coupling is the size of eQVzz/h, for the isotope's tabulated quadrupole moment Q (Stone, IAEA, INDC(NDS)-0833, 2021).", "Spin–orbit coupling is left out, which can move the gradients at and beside In. In our tests it moved some heavy elements' by next to nothing, and Bi's in Bi₂Se₃ by over half.", "The gradients are those of the magnetic state, whose order, uneven filling of the orbitals or slight distortion can give a site a gradient or an asymmetry that the structure's symmetry forbids. Where it makes a site's atoms differ, the largest is given. An NQR line leaves out the hyperfine field of that order, which would split it.", "The remaining notes are on the crystal's structure and ground state.", "r²SCAN can give a metal moments that are too large, or that the real one lacks, and can choose the wrong order."], "structure": {"cell": {"a": 4.213}, "sites": [["Ti", "3c", 0, 0.5, 0.5], ["In", "1a", 0, 0, 0]], "relaxed_in": "r²SCAN", "starting_structure": "a calculated one from the Open Quantum Materials Database"}, "values": {"sites": {"Ti": {"Vzz_1e21_V_per_m2": -1.39, "asymmetry": 0.0, "Vzz_axis": "along ⟨100⟩", "isotope": "49Ti", "quadrupole_coupling_size_MHz": 8.31, "highest_NQR_line_MHz": 1.78}, "In": {"Vzz_1e21_V_per_m2": 0.0}}}, "ground_state": {"method": "r²SCAN", "program": "dft", "energy_above_hull_meV_per_atom": 0, "magnetic_order": "ferromagnetic"}, "notes_on_the_results": {"notes": ["Among the atoms of Ti, Vzz lies along 3 different directions."]}, "run_times": {"this_property": ["r²SCAN single point with electric field gradients, 2 runs (4 atoms, 13,718 k-points, spin-polarised): 27 to 28 s each on 16 vCPUs (AMD EPYC).", "r²SCAN single point with electric field gradients, 2 runs (4 atoms, 5,324 k-points, spin-polarised): 41 to 49 s each on 4 vCPUs (AMD EPYC).", "Together these used 21 vCPU-minutes."]}}